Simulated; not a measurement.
{"formula": "C15H13BrN2", "space_group": "P-1", "property": "electric field gradients and quadrupole couplings", "method": {"name": "r²SCAN+rVV10", "program": "dft", "known_error": "In our tests on 74 crystals, 83 quadrupole couplings of various elements lay typically 10% from the measured ones, and within 25% four times in five, though small ones can be far off."}, "notes": ["The gradients are for atoms at rest. Vzz is the tensor's principal value of largest size. A coupling is the size of eQVzz/h, for the isotope's tabulated quadrupole moment Q (Stone, IAEA, INDC(NDS)-0833, 2021). A site's number counts its element's sites in the structure's order.", "Our tests had no ²H, and no ¹⁴N in a molecule. Where water or a CH₃, NH₃ or NH₄ group turns, a measured coupling is an average, and can be far smaller.", "The remaining notes are on the crystal's structure and ground state.", "In a crystal of molecules, the gap in r²SCAN+rVV10 was typically 35 to 45% narrower than by G₀W₀ in our tests."], "values": {"sites": {"C1": {"Vzz_1e21_V_per_m2": 0.89, "asymmetry": 0.33}, "C2": {"Vzz_1e21_V_per_m2": 2.76, "asymmetry": 0.26}, "C3": {"Vzz_1e21_V_per_m2": 2.84, "asymmetry": 0.05}, "C4": {"Vzz_1e21_V_per_m2": 3.47, "asymmetry": 0.22}, "C5": {"Vzz_1e21_V_per_m2": -3.61, "asymmetry": 0.66}, "C6": {"Vzz_1e21_V_per_m2": 2.17, "asymmetry": 0.63}, "C7": {"Vzz_1e21_V_per_m2": -2.2, "asymmetry": 0.12}, "C8": {"Vzz_1e21_V_per_m2": 2.09, "asymmetry": 0.31}, "C9": {"Vzz_1e21_V_per_m2": -2.62, "asymmetry": 0.06}, "C10": {"Vzz_1e21_V_per_m2": 2.51, "asymmetry": 0.1}, "C11": {"Vzz_1e21_V_per_m2": -2.0, "asymmetry": 0.7}, "C12": {"Vzz_1e21_V_per_m2": 2.73, "asymmetry": 0.25}, "C13": {"Vzz_1e21_V_per_m2": 2.53, "asymmetry": 0.09}, "C14": {"Vzz_1e21_V_per_m2": 2.49, "asymmetry": 0.24}, "C15": {"Vzz_1e21_V_per_m2": 3.1, "asymmetry": 0.09}, "H1": {"Vzz_1e21_V_per_m2": 2.83, "asymmetry": 0.06, "isotope": "2H", "quadrupole_coupling_size_MHz": 0.196, "highest_NQR_line_MHz": 0.15}, "H2": {"Vzz_1e21_V_per_m2": 2.79, "asymmetry": 0.03, "isotope": "2H", "quadrupole_coupling_size_MHz": 0.193, "highest_NQR_line_MHz": 0.146}, "H3": {"Vzz_1e21_V_per_m2": 2.78, "asymmetry": 0.04, "isotope": "2H", "quadrupole_coupling_size_MHz": 0.192, "highest_NQR_line_MHz": 0.146}, "H4": {"Vzz_1e21_V_per_m2": 2.85, "asymmetry": 0.06, "isotope": "2H", "quadrupole_coupling_size_MHz": 0.197, "highest_NQR_line_MHz": 0.151}, "H5": {"Vzz_1e21_V_per_m2": 2.74, "asymmetry": 0.04, "isotope": "2H", "quadrupole_coupling_size_MHz": 0.189, "highest_NQR_line_MHz": 0.144}, "H6": {"Vzz_1e21_V_per_m2": 2.71, "asymmetry": 0.07, "isotope": "2H", "quadrupole_coupling_size_MHz": 0.188, "highest_NQR_line_MHz": 0.144}, "H7": {"Vzz_1e21_V_per_m2": 2.91, "asymmetry": 0.08, "isotope": "2H", "quadrupole_coupling_size_MHz": 0.201, "highest_NQR_line_MHz": 0.155}, "H8": {"Vzz_1e21_V_per_m2": 2.69, "asymmetry": 0.06, "isotope": "2H", "quadrupole_coupling_size_MHz": 0.186, "highest_NQR_line_MHz": 0.142}, "H9": {"Vzz_1e21_V_per_m2": 2.89, "asymmetry": 0.07, "isotope": "2H", "quadrupole_coupling_size_MHz": 0.2, "highest_NQR_line_MHz": 0.153}, "H10": {"Vzz_1e21_V_per_m2": 2.89, "asymmetry": 0.07, "isotope": "2H", "quadrupole_coupling_size_MHz": 0.2, "highest_NQR_line_MHz": 0.153}, "H11": {"Vzz_1e21_V_per_m2": 2.93, "asymmetry": 0.06, "isotope": "2H", "quadrupole_coupling_size_MHz": 0.202, "highest_NQR_line_MHz": 0.155}, "H12": {"Vzz_1e21_V_per_m2": 2.92, "asymmetry": 0.05, "isotope": "2H", "quadrupole_coupling_size_MHz": 0.201, "highest_NQR_line_MHz": 0.154}, "H13": {"Vzz_1e21_V_per_m2": 2.87, "asymmetry": 0.04, "isotope": "2H", "quadrupole_coupling_size_MHz": 0.198, "highest_NQR_line_MHz": 0.151}, "N1": {"Vzz_1e21_V_per_m2": -6.6, "asymmetry": 0.05, "isotope": "14N", "quadrupole_coupling_size_MHz": 3.26, "highest_NQR_line_MHz": 2.49}, "N2": {"Vzz_1e21_V_per_m2": -7.24, "asymmetry": 0.26, "isotope": "14N", "quadrupole_coupling_size_MHz": 3.58, "highest_NQR_line_MHz": 2.91}, "Br": {"Vzz_1e21_V_per_m2": 73.0, "asymmetry": 0.07, "Vzz_axis": "towards a neighbouring C", "isotope": "79Br", "quadrupole_coupling_size_MHz": 545, "highest_NQR_line_MHz": 273}}}, "structure": {"cell": {"a": 8.887, "b": 9.065, "c": 9.06, "alpha": 72.43, "beta": 77.03, "gamma": 60.71}, "sites": [["C", "2i", -0.0003, 0.3431, 0.3643], ["C", "2i", 0.0672, 0.8607, 0.1757], ["C", "2i", 0.1009, 0.9299, 0.2747], ["C", "2i", 0.1874, 0.2172, 0.3271], ["C", "2i", 0.1871, 0.6973, 0.1522], ["C", "2i", 0.2522, 0.8357, 0.351], ["C", "2i", 0.2853, 0.8965, 0.4667], ["C", "2i", 0.288, 0.2001, 0.6418], ["C", "2i", 0.2956, 0.0669, 0.5898], ["C", "2i", 0.3283, 0.1595, 0.7932], ["C", "2i", 0.3505, 0.8958, 0.6808], ["C", "2i", 0.3379, 0.6, 0.2274], ["C", "2i", 0.376, -0.0084, 0.8876], ["C", "2i", 0.3908, 0.8578, 0.8323], ["C", "2i", 0.3693, 0.6698, 0.3269], ["H", "2i", 0.0518, 0.0671, 0.8805], ["H", "2i", 0.0358, 0.5359, 0.7242], ["H", "2i", -0.0173, 0.3723, 0.4772], ["H", "2i", 0.0044, 0.056, 0.2952], ["H", "2i", 0.0898, 0.7081, 0.6323], ["H", "2i", 0.2044, 0.1738, 0.2219], ["H", "2i", 0.251, 0.3296, 0.5691], ["H", "2i", 0.2709, 0.2798, 0.3069], ["H", "2i", 0.3211, 0.2598, 0.8402], ["H", "2i", 0.3998, -0.0342, 1.007], ["H", "2i", 0.4283, 0.7292, 0.9066], ["H", "2i", 0.4313, 0.4721, 0.2102], ["H", "2i", 0.4866, 0.5945, 0.386], ["N", "2i", 0.2531, 0.0645, 0.4537], ["N", "2i", 0.3456, 0.7919, 0.6003], ["Br", "2i", 0.1469, 0.6075, 0.0079]], "relaxed_in": "r²SCAN+rVV10", "starting_structure": "a measured one from the Crystallography Open Database"}, "ground_state": {"method": "r²SCAN+rVV10", "program": "dft", "energy_above_hull_meV_per_atom": 206, "magnetic_order": "none"}, "notes_on_the_results": {"notes": ["By Löwdin's projections, Br's p orbital along the axis of Vzz holds 1.21 electrons, and the two across it 1.94 each on average. These counts move charge from anions to cations, so they compare only between sites with like neighbours, and to about 0.03 electron. In our tests such counts followed large changes of a gradient, but not always those of about 10%.", "The remaining notes are on the crystal's structure and ground state.", "Its volume ends 7% smaller than in the measured structure from which it began. The calculation leaves out thermal and zero-point expansion."]}, "run_times": {"this_property": ["r²SCAN+rVV10 single point with electric field gradients (62 atoms, 64 k-points): 21 s on 16 vCPUs (AMD EPYC).", "r²SCAN+rVV10 single point (62 atoms, 64 k-points): 37 s on 16 vCPUs (AMD EPYC).", "Together these used 15 vCPU-minutes."]}}